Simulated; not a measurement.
{"formula": "Ga3AlN4", "space_group": "Pm", "property": "point defect", "of": {"defect": "Al vacancy"}, "method": {"name": "HSE06 supercell at one k-point, with the atoms held where r²SCAN left them after a search in PBEsol, and corrected for its size", "program": "VASP 6.6.1, with our DFT code for the band gap and the permittivities, and pydefect 0.10.1 for the correction", "known_error": "This sort of defect wasn't checked systematically, but donors' levels deeper than 0.1 eV were 0.3 eV from measured ones on average, and anion vacancies' 0.5 eV; it binds localised holes less deeply than our study in r²SCAN, by up to 2 eV in the widest gaps."}, "notes": ["Charges from +3 to −3 were calculated, in a supercell of 64 atoms whose images lie 9.8 Å apart. There, at one mean-value k-point, away from Γ, VASP relaxed 49 defect structures with PBEsol, and then, with r²SCAN, the best at each charge that the defect held. A relaxation stops, often at its first step in the second functional, once it is predicted to gain under 4 meV more in the first or 8 meV in the second, and that gain is counted. One that runs out of steps may have up to 50 meV left. The size correction (after Kumagai and Oba) uses a static permittivity of 9.0 to 10.1 by axis.", "At a charge of −1 or above, the vacancy's holes can bond the anions around it in many ways. So further starting structures brought those anions together, or moved one towards the empty site. The most promising new structures, if any, were also relaxed in r²SCAN, and count where it finds them clearly lower. A still lower one isn't ruled out.", "Only the nearest neighbours are listed, so longer bonds may be left out.", "The remaining notes are on the crystal's structure and ground state.", "The gap in r²SCAN is typically 20 to 30% too narrow, by our tests."], "caution": "Some of these results are doubtful; see the notes after them.", "values": {"host_band_gap_eV": 3.72, "stable_charges": null, "transition_levels": [{"charges": "+1/-2", "above_valence_band_eV": null, "below_conduction_band_eV": null}, {"charges": "-2/-3", "above_valence_band_eV": 2.41, "below_conduction_band_eV": 1.31}]}, "structure": {"cell": {"a": 5.139, "b": 3.163, "c": 5.477, "beta": 90.04}, "sites": [["Ga", "1a", 0, 0, 0], ["Ga", "1a", 0.4994, 0, 0.6653], ["Ga", "1b", 0.0001, 0.5, 0.4964], ["Al", "1b", 0.4987, 0.5, 0.1642], ["N", "1a", 0.3819, 0, 0.0055], ["N", "1a", 0.879, 0, 0.6653], ["N", "1b", 0.3798, 0.5, 0.4909], ["N", "1b", 0.8675, 0.5, 0.1642]], "relaxed_in": "r²SCAN", "starting_structure": "a calculated one from the Materials Project"}, "ground_state": {"method": "r²SCAN", "program": "our DFT code", "energy_above_hull_meV_per_atom": 4, "magnetic_order": "none"}, "notes_on_the_results": {"notes": ["VASP then ran HSE06 on four of the defect's structures and on the perfect cell, with the atoms held. Those are the states that were stable in r²SCAN or might become so, and the hybrid hasn't tested any other charge. The valence-band top is the perfect cell's highest level, moved by r²SCAN's step from its k-point to the true top, and the gap of 3.7 eV is HSE06's by our DFT code.", "As the Fermi level rises through the gap, the defect's charge seems to go from +1 to −2, then −3. (+1/−2) isn't settled: at a charge of 0, a further hole may well be held like the one before it, but this method can't show by how much. The charge of +1 may not be stable at all, since the state at a charge of −1 may lie lower. (−2/−3) lies 2.41 eV above the valence-band top and 1.31 eV below the conduction-band bottom.", "Counting from the valence-band top, the study from r²SCAN's energies, in the same gap, has (+1/−2) unsettled at 1.29 eV; (−2/−3) at 2.62 eV. That study's energy at a charge of −2 isn't plain r²SCAN's, whose self-interaction tends to spread a carrier. The trapped hole's energy is taken from its orbital, as calculated in the same structure without that carrier. Not all of that study's levels are settled.", "At a charge of −3, its 4 nearest N (at first 1.90 Å away) move about 0.25 Å outwards. At a charge of −2, with one unpaired electron and 75% of the atoms' spin on one N, its 4 nearest N (at first 1.90 Å away) move about 0.25 Å outwards. At a charge of +1, one N atom nearby moves 2.1 Å, into the empty site, and then has 2 N at 1.45 Å.", "At a charge of +1, HSE06 leaves a force of 1.1 eV/Å, net of any in the perfect cell, on an atom, so that state might gain up to some tenths of an eV by relaxing. With self-interaction taken out, the study in r²SCAN traps a hole 2.62 eV from the valence-band top, at a charge of −2. Methods can differ by half an eV or more on such a carrier, even on one structure.", "These further numbers aren't settled. By HSE06's own states, at +1, −2 and −3, (+1/−2) lies 1.34 eV above the valence-band top.", "The study in r²SCAN has these doubts, which the hybrid hasn't tested. With the Fermi level at the valence-band top, N on Al's site and a distant vacancy of N together cost 1.3 eV less, so there this vacancy may turn into such a pair. With the Fermi level at the valence-band top, Ga on Al's site and a distant vacancy of Ga together cost 1.7 eV less, so there this vacancy may turn into such a pair.", "HSE06 often makes so wide a gap too narrow, by a few tenths of an eV or, in the widest, by over 2 eV, so levels may lie further from one edge or both than is given, and one just inside the true gap may be missed.", "The remaining notes are on the crystal's structure and ground state.", "An estimate puts this formula's other structure higher. It rests on a stored DFT result in our DFT code's r²SCAN."]}, "run_times": {"this_property": ["Our DFT code, r²SCAN single point (8 atoms, 90 k-points): 5 s on 4 vCPUs (AMD EPYC 9R45).", "Our DFT code, HSE06 single point with band energies (8 atoms, 108 k-points, bands at 1 k-point): 26 s on 16 vCPUs (Intel Xeon).", "Our DFT code, r²SCAN single point with band energies (8 atoms, 216 k-points, bands at 4 k-points): 6 s on 4 vCPUs (AMD EPYC 9R45).", "Our DFT code, r²SCAN DFPT Γ-point phonons, permittivity and Born charges with their ground state (8 atoms, 168 k-points, further k-points of its own for the field's response): 50 s on 4 vCPUs (Intel Xeon Platinum 8488C).", "pydefect, finite-size charge corrections, 58 runs: 2 to 3 s each on 4 vCPUs, summing to 2.2 min.", "Its runs, timed or not, include those on the perfect crystal, and the semilocal search for the defect's structures."]}}